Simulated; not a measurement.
{"formula": "La4Pd2N", "space_group": "C2/m", "property": "Bader charges", "method": {"name": "r²SCAN, with Bader's analysis of the density", "program": "our DFT code", "known_error": "In our tests on over 100 crystals, our DFT code's and VASP's mean charges of an element differed by 0.01 e in the median, and by about 0.3 e at most, in perchlorates, where our DFT code's match a calculation with all the electrons."}, "notes": ["Sites are numbered by element in the order of the structure's list, and are given only where an element's atoms differ by 0.05 e or more.", "A Bader charge is not an oxidation state: in a salt it's usually smaller, and in an alloy it also counts how the atoms share the space.", "Our own script averages the atoms' charges, and gives any maximum of the density on a bond between two like atoms of a non-metal or metalloid to those atoms.", "Electrons between the atoms, as in an electride, count as an atom's unless the density has a maximum there."], "caution": "The crystal's structure or ground state is in some doubt; see the notes after the results.", "values": {"mean_charges_e": {"La": 1.22, "Pd": -1.54, "N": -1.8}, "charges_of_unlike_sites_e": {"La1": 1.16, "La2": 1.28}, "mean_basin_volumes_Å3": {"La": 25.3, "Pd": 29.9, "N": 15.8}}, "structure": {"cell": {"a": 13.338, "b": 3.875, "c": 8.387, "beta": 125.38}, "sites": [["La", "4i", 0.0858, 0, 0.3674], ["La", "4i", 0.3488, 0, 0.9353], ["Pd", "4i", 0.3734, 0, 0.3154], ["N", "2a", 0, 0, 0]], "relaxed_in": "r²SCAN", "starting_structure": "a calculated one from the Alexandria database"}, "ground_state": {"method": "r²SCAN", "program": "our DFT code", "energy_above_hull_meV_per_atom": 40, "magnetic_order": "antiferromagnetic", "kind_of_order_is_decided_in_this_method": false}, "notes_on_the_results": {"notes": ["The remaining notes are on the crystal's structure and ground state.", "The magnetic order is undecided, since the lowest states are too close to rank with confidence. Only some starts reach its moments, and DFT often gives such a metal moments that the real one lacks, so this one's may not be real."]}, "run_times": {"this_property": ["Our DFT code, r²SCAN single point with Bader charges (14 atoms, 270 k-points, spin-polarised): 81 s on 16 vCPUs (AMD EPYC)."]}}